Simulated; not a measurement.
{"formula": "Au3Sn2", "space_group": "P-3m1", "property": "orbital make-up of the electronic states", "method": {"name": "r²SCAN, with Löwdin's projections of the states", "program": "our DFT code", "known_error": "In our tests on 61 crystals, our DFT code and VASP agreed within 0.05 eV on a centre and 1 point on a share nine times in ten, but another choice of orbitals often changes a share by 10 to 60% of itself, and typically moves a centre by 0.1 eV, or by 0.3 for an early metal's d and 0.7 for a metal's p."}, "notes": ["Our DFT code projects the states on free atoms' orbitals, made orthogonal by Löwdin's method, and our own script averages over energy, so counts and shares are approximate.", "A shell's centre is the mean energy of the middle 80% of its filled states, over all its element's atoms, and its marks are the means around their 10% and 90% points. Its count includes its share of the bonds, so a formally empty shell has one too.", "Energies are from the Fermi level, and states are counted down to −12 eV, or −17 for Sn 5s and Sn 5p. A shell may have gaps between its marks, so its centre is a mean and needn't be a level. Weight in a distant band can pull a mark far out, and the centre too.", "Densities of states are of both spins, and are converged to about 5%, except beside narrow peaks and in dips. Those at the Fermi level are averaged over about 0.1 eV, so beside a steep edge they take in its tail.", "The rest of the states lies in shells that aren't named, such as most elements' outer s, or in no orbital, as between the atoms. Most metals' empty p shells aren't projected on, so their neighbours' counts and shares take in part of that weight.", "These states are calculated without spin–orbit coupling, which would split Au 5d and Sn 5p."], "structure": {"cell": {"a": 4.641, "c": 6.014}, "sites": [["Au", "1a", 0, 0, 0], ["Au", "2d", "1/3", "2/3", 0.2119], ["Sn", "2d", "1/3", "2/3", 0.6999]], "relaxed_in": "r²SCAN", "starting_structure": "a calculated one from the Alexandria database"}, "values": {"filled_shells": {"Au 5d": {"electrons_per_atom": 9.7, "centre_eV": -4.9, "lower_mark_eV": -6.2, "upper_mark_eV": -3.4}, "Sn 5s": {"electrons_per_atom": 1.7, "centre_eV": -7.19, "lower_mark_eV": -9.9, "upper_mark_eV": -1.5}, "Sn 5p": {"electrons_per_atom": 2.6, "centre_eV": -3.81, "lower_mark_eV": -7.1, "upper_mark_eV": -0.7}}, "states_at_the_fermi_level_per_eV_per_atom": 0.32, "mean_states_per_eV_per_atom_in_ranges_from_the_fermi_level": {"−1.5 to 0 eV": 0.34, "−0.3 to 0 eV": 0.32, "0 to 0.3 eV": 0.33, "0 to 1.5 eV": 0.37}, "shares_at_the_fermi_level_percent": {"Sn 5p": 52, "Au 5d": 16, "Sn 5s": 11, "the rest": 22}, "states_at_the_fermi_level_per_eV_per_atom_of_its_element": {"Au 5d": 0.085, "Sn 5s": 0.084, "Sn 5p": 0.41}}, "ground_state": {"method": "r²SCAN", "program": "our DFT code", "energy_above_hull_meV_per_atom": 57, "magnetic_order": "none"}, "notes_on_the_results": {"notes": ["Within 1.5 eV of the Fermi level the density of states, per eV and atom and averaged over about 0.1 eV, is highest (0.43) at +1.35 eV. Within 1.5 eV of the Fermi level it is lowest (0.32) at −0.45 eV."]}, "run_times": {"this_property": ["Our DFT code, r²SCAN single point with density of states (5 atoms, 486 k-points, 2,816-point k-mesh for the density of states): 40 s on 4 vCPUs (Intel Xeon)."]}}